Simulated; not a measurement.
{"formula": "Ge(TeO3)2", "space_group": "P2_1/c", "property": "point defect", "of": {"defect": "F on O's site", "site": ["O", "4e", 0.2742, 0.7076, 0.588]}, "method": {"name": "HSE06 supercell at one k-point, with the atoms held where r²SCAN left them after a search in PBEsol, and corrected for its size", "program": "VASP 6.6.1, with our DFT code for the band gap and the permittivities, and pydefect 0.10.1 for the correction", "known_error": "Twenty donors' levels were 0.13 eV from measured ones on average, but the eight deeper than 0.1 eV were 0.3 off and the worst 1.2."}, "notes": ["Only the nearest neighbours are listed, so longer bonds may be left out.", "The remaining notes are on the crystal's structure and ground state.", "The gap in r²SCAN is typically 20 to 30% too narrow, by our tests."], "caution": "Some of these results are doubtful; see the notes after them.", "structure": {"cell": {"a": 5.249, "b": 7.129, "c": 8.955, "beta": 124.51}, "sites": [["Ge", "2a", 0, 0, 0], ["Te", "4e", 0.3, 0.1565, 0.7804], ["O", "4e", 0.1867, 0.0877, 0.2383], ["O", "4e", 0.2742, 0.7076, 0.588], ["O", "4e", 0.2882, 0.1477, 0.9887]], "relaxed_in": "r²SCAN", "starting_structure": "a measured one from the Crystallography Open Database"}, "values": {"host_band_gap_eV": 5.38, "stable_charges": [1, 0, -1], "transition_levels": [{"charges": "+1/0", "above_valence_band_eV": 3.28, "below_conduction_band_eV": 2.1}, {"charges": "0/-1", "above_valence_band_eV": 4.07, "below_conduction_band_eV": 1.31}]}, "ground_state": {"method": "r²SCAN", "program": "our DFT code", "energy_above_hull_meV_per_atom": 0, "magnetic_order": "none"}, "notes_on_the_results": {"notes": ["Charges from +1 to −1 were calculated, in a supercell of 72 atoms whose images lie 10.5 Å apart. There, at one mean-value k-point, away from Γ, VASP relaxed 14 defect structures with PBEsol, and then, with r²SCAN, the best at each charge that the defect held. A relaxation stops, often at its first step in the second functional, once it is predicted to gain under 4 meV more in the first or 8 meV in the second, and that gain is counted. One that runs out of steps may have up to 50 meV left. The size correction (after Kumagai and Oba) uses a static permittivity of 7.6 to 9.2 by axis. Of three sites it is on the one that is lowest at a charge of +1, by 0.01 and 0.07 eV in PBEsol. Its other charges were started only there, and on another site its levels may differ.", "VASP then ran HSE06 on three of the defect's structures and on the perfect cell, with the atoms held. Those are the states that were stable in r²SCAN or might become so, and the hybrid hasn't tested any other charge. The valence-band top is the perfect cell's highest level, moved by r²SCAN's step from its k-point to the true top, and the gap of 5.4 eV is HSE06's by our DFT code. These values leave out spin–orbit coupling, which narrows the ground state's gap by 0.09 eV.", "As the Fermi level rises through the gap, the defect's charge goes from +1 to 0, then −1. (+1/0) lies 3.28 eV above the valence-band top and 2.10 eV below the conduction-band bottom. (0/−1) lies 4.07 eV above the valence-band top and 1.31 eV below the conduction-band bottom.", "Counting from the valence-band top, the study from r²SCAN's energies, in the same gap, has (+1/0) at 3.18 eV; (0/−1) at 4.08 eV.", "At a charge of +1, it has 1 Te at 1.97 Å and 1 Ge at 2.19 Å, where O had 1 Te at 1.88 Å and 1 Ge at 1.90 Å. At a charge of 0, with one unpaired electron and 70% of the atoms' spin on one Te, it has 1 Ge at 1.85 Å, where O had 1 Te at 1.88 Å and 1 Ge at 1.90 Å (of which 1 Te is now 2.64 Å away). At a charge of −1, it has 1 Ge at 1.81 Å, where O had 1 Te at 1.88 Å and 1 Ge at 1.90 Å (of which 1 Te is now 3.05 Å away), and one Te atom has moved 1.1 Å away from the defect's site.", "At a charge of −1 at least one starting structure didn't settle, or rearranged the whole cell, and is left out.", "HSE06 often makes so wide a gap too narrow, by a few tenths of an eV or, in the widest, by over 2 eV, so levels may lie further from one edge or both than is given, and one just inside the true gap may be missed."]}, "run_times": {"this_property": ["Our DFT code, r²SCAN single point (18 atoms, 36 k-points): 9 s on 4 vCPUs (AMD EPYC).", "Our DFT code, HSE06 single point with band energies (18 atoms, 24 k-points, bands at 4 k-points): 73 s on 16 vCPUs (AMD EPYC).", "Our DFT code, r²SCAN single point with band energies (18 atoms, 64 k-points, bands at 4 k-points): 19 s on 4 vCPUs (AMD EPYC).", "Our DFT code, r²SCAN DFPT Γ-point phonons, permittivity and Born charges with their ground state (18 atoms, 36 k-points, further k-points of its own for the field's response): 38 s on 16 vCPUs (AMD EPYC).", "pydefect, finite-size charge corrections, 15 runs: 2 to 4 s each on 4 vCPUs, summing to 36 s.", "Its runs, timed or not, include those on the perfect crystal, and the semilocal search for the defect's structures."]}}